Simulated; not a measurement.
{"what": "The least recoil energy that knocks AlF off a surface, as in sputtering and in the ion step of plasma atomic layer etching", "surface": "bare Al(100), then modified (added F: 4 in the cell, or 3.1 per nm²)", "kick": "It's given to the group AlF, led by its Al, along the outward normal. All its atoms get the same velocity, whereas a real collision usually hits one. Of a recoil of the Al alone, only 59% would be the motion of the group as a whole, so its threshold could be quite different.", "series": "Other records change the material, its ending, the modifier, its coverage, the kicked atoms or the angle.", "method": "Born–Oppenheimer molecular dynamics in plane-wave PAW DFT, with r²SCAN in VASP, a cutoff of 400 eV and no dipole correction. It has a shifted 2×2 mesh, Gaussian smearing of 0.2 eV, whose free energy it follows, and the PAW files Al and F.", "search": "The kicked atoms are given one common velocity, and the rest start still, at 0 K. Velocity Verlet moves them on VASP's forces, with no thermostat and a time step that keeps each move under about 0.1 Å. As bonds stretch, the electrons are solved again from spin-polarised starts, and a lower state is taken. A trial near the threshold then goes back to about where that state became the lower. The energy that it still gains is added to the outward motion of the kicked atoms and their ligands. A trial ends once the leading atom has turned back, or has come clear, with whatever it carries, by 2.5 Å more than the covalent radii's sum and at least 4 Å, or by 0.8 Å less once it's over the whole slab and pulled by under 0.2 eV/Å. One that does neither in 1.6 ps or 700 steps, or that nears the slab's next image, counts as not leaving. One that is clear counts as leaving if it has energy to spare. That is its kinetic energy along the normal, less the binding that remains and the numerical drift of the total energy, of which a hot molecule, or one with atoms that weren't kicked, is charged only its rise's share. The binding comes from the slab and the fragment calculated apart, each neutral and as it stands. Kicks are tried until one that takes it off and one that doesn't lie within 6%. That assumes that a stronger kick never does less, which can fail where the atom runs into others or can take them with it. Where that seemed likely, a weaker kick was tried too.", "limits": "This is one site and one direction, and counts only the first flight. What leaves is taken to be neutral, and the electrons stay in their lowest state that was found. Their total spin is free to change, which a real flight may be too quick for, and would then cost more. There are no vibrations, which would spread the threshold, and no spin–orbit coupling, which would lower it for a heavy open-shell atom. It isn't the ion energy at which sputtering begins, since an ion passes on only part of its energy, and that has to be turned outwards.", "check_against_measurements": "Three thresholds in r²SCAN were checked against electron-beam damage. A threshold's largest part is the energy to free an atom, which was checked by 24 elements' cohesive energies, without zero-point or spin–orbit terms. In r²SCAN those are a mean of 0.36 eV (6%) off, and the differences between elements 0.51 eV (25%), of which 94% have the right sign. The three thresholds meet the marks that were set beforehand, but those differences miss theirs, of 20%, so a comparison between elemental solids is rough. Al's own cohesive energy is 3.61 eV, 6.5% over the measured one (Kittel, 2005). Its bonds to other elements weren't checked.", "slab": "Al₈₀F₄, over 127 Å². The slab was cut from the bulk crystal, with 5 atomic layers. The lowest 2 are held at the bulk's places. The modified layer is the lowest, in r²SCAN+rVV10 in our DFT code, of those that learned potentials proposed after 7,675 trial structures. A plasma leaves a layer that is less ordered, and often thicker. Its lattice is r²SCAN+rVV10's, from our DFT code. Its free atoms were relaxed in r²SCAN in VASP, to a largest force of 0.03 eV/Å.", "threshold_in_r²SCAN": {"eV": 8.44, "between_eV": [8.213, 8.665], "found": "as the middle of those two kicks, to within 2.7%", "the_Al_leaves_just_above_it_as": "AlF₃"}, "the_kicked_atoms": {"about": "In r²SCAN, before the kick. Bonds are judged by distance, up to 1.25 times the covalent radii's sum, but none is counted between a compound's cations, and only one for an H on a non-metal. Bader's charges scatter by about 0.1 e between like atoms.", "kicked_mass_Da": 46.0, "depth_of_the_Al_under_the_highest_atom_Å": 1.62, "bonds_to_the_rest_Å": {"Al–F": [1.71, 1.71, 1.73]}, "bonds_within_the_group_Å": {"Al–F": [1.63]}, "Bader_charges_e": {"the_kicked_Al": 2.52, "the_whole_group": 1.69, "mean_of_the_atoms_that_hold_it": {"F": -0.94}}}, "frozen_removal_energy": {"about": "The energy to take the kicked atoms far away with every atom frozen, theirs and the slab's, as single points on the r²SCAN structure. The slab and the free atoms are each neutral, and each the lowest that a few starting spins led to. The other methods start from r²SCAN's electronic states, and only rVV10 has long-range dispersion. Nothing relaxes, so it's more than a desorption energy.", "eV": {"r²SCAN": 5.97, "r²SCAN+rVV10": 6.13, "PBEsol": 5.52, "RPBE": 4.58}, "the_methods": "agree that it costs energy", "spread_eV": 1.55, "spread_%_of_r²SCAN's": 26.0, "moments_in_r²SCAN_μB": {"free AlF": 0, "the slab that is left": 0.0}}, "trials_in_r²SCAN": [{"kick_eV": 8.213, "outcome": "the Al turned back", "after_fs": 368, "steps_calculated": 139, "highest_rise_of_the_group's_centre_Å": 2.96, "gained_by_changes_of_spin_state_eV": 0.1, "drift_of_the_total_energy_%_of_the_kick": -0.3}, {"kick_eV": 8.665, "outcome": "AlF₃ leaves", "after_fs": 358, "steps_calculated": 132, "highest_rise_of_the_group's_centre_Å": 3.19, "kinetic_energy_along_the_normal_eV": 0.11, "binding_that_remains_eV": 0.01, "spare_eV": 0.03, "gained_by_changes_of_spin_state_eV": 0.09, "drift_of_the_total_energy_%_of_the_kick": 2.7}], "the_slowest_flight_that_left": {"about": "In r²SCAN, after the kick of 8.665 eV. The rise, the kinetic energy and the pull are along the normal, for the centre of mass of the kicked atoms with any ligands that hung on them, less any that have broken away. Their moment is that within the PAW spheres, which hold only part of it.", "columns": ["fs", "rise_Å", "kinetic_energy_eV", "the_cell's_potential_energy_eV", "pull_back_eV_per_Å", "moment_μB"], "rows": [[8.83, 0.51, 6.98, 1.55, 5.79, 0.0], [20.6, 1.06, 3.55, 4.32, 6.07, 0.0], [35.71, 1.51, 1.08, 6.11, 5.07, 0.25], [182.38, 2.05, 1.78, 4.32, -4.39, 0.0], [199.02, 2.52, 1.37, 5.48, 4.85, 0.0], [335.87, 3.02, 0.23, 4.85, -0.33, 0.0]], "hardest_pull_eV_per_Å": 6.47, "at_a_rise_of_Å": 0.76, "as_AlF₃_comes_clear": {"angle_from_the_normal_deg": 44, "kinetic_energy_of_its_sideways_motion_eV": 0.1, "kinetic_energy_of_its_rotation_and_vibration_eV": 0.28, "kinetic_energy_of_the_slab_eV": 2.19, "largest_move_of_an_atom_of_the_slab_Å": 1.6}}, "tests_of_the_method": {"The frozen removal energy in r²SCAN on a Γ-centred 3×3 mesh": {"eV": 5.97, "difference_eV": -0.01, "difference_%": -0.1}}, "structure": {"about": "In Å, with atoms counted from 0.", "cell": [[11.281, 0.0, 0.0], [0.0, 11.281, 0.0], [0.0, 0.0, 25.9]], "symbols": ["Al", "Al", "Al", "Al", "Al", "Al", "Al", "Al", "Al", "Al", "Al", "Al", "Al", "Al", "Al", "Al", "Al", "Al", "Al", "Al", "Al", "Al", "Al", "Al", "Al", "Al", "Al", "Al", "Al", "Al", "Al", "Al", "Al", "Al", "Al", "Al", "Al", "Al", "Al", "Al", "Al", "Al", "Al", "Al", "Al", "Al", "Al", "Al", "Al", "Al", "Al", "Al", "Al", "Al", "Al", "Al", "Al", "Al", "Al", "Al", "Al", "Al", "Al", "Al", "Al", "Al", "Al", "Al", "Al", "Al", "Al", "Al", "Al", "Al", "Al", "Al", "Al", "Al", "Al", "Al", "F", "F", "F", "F"], "positions": [[1.41, 1.41, 2.0], [1.41, 4.23, 2.0], [1.41, 7.051, 2.0], [1.41, 9.871, 2.0], [4.23, 1.41, 2.0], [4.23, 4.23, 2.0], [4.23, 7.051, 2.0], [4.23, 9.871, 2.0], [7.051, 1.41, 2.0], [7.051, 4.23, 2.0], [7.051, 7.051, 2.0], [7.051, 9.871, 2.0], [9.871, 1.41, 2.0], [9.871, 4.23, 2.0], [9.871, 7.051, 2.0], [9.871, 9.871, 2.0], [2.82, 2.82, 3.994], [2.82, 5.64, 3.994], [2.82, 8.461, 3.994], [2.82, 0.0, 3.994], [5.64, 2.82, 3.994], [5.64, 5.64, 3.994], [5.64, 8.461, 3.994], [5.64, 0.0, 3.994], [8.461, 2.82, 3.994], [8.461, 5.64, 3.994], [8.461, 8.461, 3.994], [8.461, 0.0, 3.994], [0.0, 2.82, 3.994], [0.0, 5.64, 3.994], [0.0, 8.461, 3.994], [0.0, 0.0, 3.994], [4.235, 4.24, 6.086], [4.238, 7.047, 6.087], [4.235, 9.855, 6.087], [4.215, 1.409, 6.061], [7.051, 4.227, 6.095], [7.05, 7.044, 6.098], [7.051, 9.861, 6.078], [7.051, 1.397, 6.04], [9.866, 4.24, 6.086], [9.862, 7.047, 6.088], [9.866, 9.855, 6.087], [9.886, 1.409, 6.061], [1.41, 4.229, 6.08], [1.41, 7.057, 6.044], [1.41, 9.874, 6.081], [1.41, 1.393, 6.068], [5.659, 5.645, 8.208], [5.653, 8.439, 8.186], [5.625, 0.01, 8.098], [5.618, 2.79, 8.096], [8.442, 5.645, 8.208], [8.447, 8.438, 8.186], [8.477, 0.01, 8.098], [8.483, 2.79, 8.096], [0.014, 5.647, 8.113], [0.012, 8.463, 8.132], [0.014, -0.002, 8.138], [0.017, 2.798, 8.122], [2.806, 5.647, 8.114], [2.807, 8.463, 8.132], [2.806, -0.002, 8.139], [2.803, 2.798, 8.122], [7.053, 6.475, 12.385], [7.05, 9.981, 10.081], [7.051, 1.402, 10.149], [7.05, 4.076, 10.106], [9.849, 7.051, 10.19], [9.874, 9.892, 10.152], [9.882, 1.411, 10.176], [9.935, 4.207, 10.096], [1.409, 7.048, 10.207], [1.41, 9.883, 10.187], [1.41, 1.403, 10.187], [1.41, 4.215, 10.174], [4.252, 7.051, 10.19], [4.227, 9.892, 10.152], [4.219, 1.411, 10.177], [4.166, 4.207, 10.097], [8.483, 7.078, 11.659], [7.051, 4.832, 11.855], [5.626, 7.081, 11.655], [7.051, 6.648, 14.008]], "held_atoms": [0, 1, 2, 3, 4, 5, 6, 7, 8, 9, 10, 11, 12, 13, 14, 15, 16, 17, 18, 19, 20, 21, 22, 23, 24, 25, 26, 27, 28, 29, 30, 31], "kicked_atoms": [64, 83], "direction_of_the_kick": [0, 0, 1], "moves_of_over_0.2_Å_by_the_end_of_the_trial_at_8.665_eV": {"Al 50": [0.1, 0.07, -0.16], "Al 54": [-0.11, 0.08, -0.15], "Al 57": [-0.14, 0.14, 0.09], "Al 61": [0.14, 0.14, 0.08], "Al 64": [-0.01, -0.54, 3.97], "Al 65": [-0.01, -0.53, -0.03], "Al 66": [0.0, 0.29, 0.07], "Al 67": [0.0, 0.4, 1.0], "Al 68": [-1.49, -0.35, 0.27], "Al 69": [-0.18, 0.15, -0.09], "Al 71": [-0.19, 0.19, 0.03], "Al 72": [0.0, 0.13, -0.3], "Al 75": [0.0, 0.27, -0.13], "Al 76": [1.54, -0.36, 0.26], "Al 77": [0.17, 0.17, -0.1], "Al 79": [0.19, 0.19, 0.02], "F 80": [0.0, -0.49, 3.88], "F 81": [-0.04, -0.41, 1.0], "F 82": [-0.04, -0.49, 3.99], "F 83": [0.01, -2.43, 2.07]}}, "run_times": ["r²SCAN relaxation in VASP (84 atoms): 1,782 s on 32 vCPUs (AMD EPYC).", "single point in VASP (r²SCAN), 5 runs (80 to 84 atoms): 286 to 769 s each on 32 vCPUs (AMD EPYC, Intel Xeon).", "single points of a free atom or molecule in VASP, in several spin states (r²SCAN), 2 runs (2 to 4 atoms): 37 to 78 s each on 16 vCPUs (AMD EPYC, Intel Xeon).", "a leg of a r²SCAN trajectory in VASP, 8 runs (84 atoms): 2,153 to 11,825 s each on 32 vCPUs (AMD EPYC, Intel Xeon).", "single points in VASP (r²SCAN, r²SCAN+rVV10, PBEsol, RPBE), 2 runs (82 to 84 atoms): 253 to 525 s each on 32 vCPUs (AMD EPYC, Intel Xeon).", "single points of a free atom or molecule in VASP, in several spin states (r²SCAN, r²SCAN+rVV10, PBEsol, RPBE) (2 atoms): 71 s on 16 vCPUs (Intel Xeon).", "r²SCAN single point in VASP, with Bader's charges by critic2 (84 atoms): 259 s on 32 vCPUs (AMD EPYC)."]}